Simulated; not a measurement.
{"formula": "RbTiO(PO4)", "space_group": "Pna2_1", "property": "the elastic constants, and the bulk, shear and Young's moduli", "method": {"name": "small strains, starting from the crystal as relaxed in RPBE", "program": "our DFT code", "run_in": "RPBE", "as_run": ["Our DFT code strained the relaxed crystal, in RPBE."], "in_general": "The cell is strained slightly along each independent direction, its atoms are relaxed, and the elastic constants are read from the stresses, in the ground state's own method and magnetic order. The moduli are Hill's means for a dense polycrystal at 0 K. They say how a perfect crystal gives at first, and nothing of when it yields or breaks. Our DFT code, VASP or ABINIT gives the forces and stresses, and our own scripts fit the constants to them. Outside our DFT code they also relax the atoms, and they correct VASP's stress for its cutoff."}, "notes": ["Our DFT code strained the relaxed crystal, in RPBE."], "values": {"bulk_modulus_in_GPa": 67, "shear_modulus_in_GPa": 40, "Young's_modulus_in_GPa": 100}, "structure": {"cell": {"a": 13.32, "b": 6.687, "c": 10.777}, "sites": [["Rb", "4a", 0.106, 0.1953, 0], ["Rb", "4a", 0.1147, 0.7841, 0.2501], ["Ti", "4a", 0.1296, 0.4978, 0.5781], ["Ti", "4a", 0.2475, 0.7659, 0.826], ["P", "4a", -0.0006, 0.3362, 0.319], ["P", "4a", 0.1797, 0.0027, 0.5671], ["O", "4a", 0.0146, 0.4798, 0.4295], ["O", "4a", 0.0171, 0.5375, 0.6968], ["O", "4a", 0.096, 0.7986, 0.8414], ["O", "4a", 0.0951, 0.2058, 0.2956], ["O", "4a", 0.115, 0.1913, 0.5972], ["O", "4a", 0.115, 0.8153, 0.5365], ["O", "4a", 0.2207, 0.4543, 0.4362], ["O", "4a", 0.2229, 0.5488, 0.6876], ["O", "4a", 0.2495, 0.4576, 0.1799], ["O", "4a", 0.2512, 0.5462, 0.9512]], "relaxed_in": "RPBE", "starting_structure": "a measured one from the Crystallography Open Database"}, "notes_on_the_results": {"notes": ["Elastic constants in GPa (atoms relaxed under strains of about 1%, x along a and y in the plane of a and b): C₁₁ = 114, C₁₂ = 37.8, C₁₃ = 40.9, C₂₂ = 116, C₂₃ = 48.6, C₃₃ = 120, C₄₄ = 44.3, C₅₅ = 41.9, C₆₆ = 39.6.", "A polycrystal, by Hill's mean: bulk modulus 67.1 GPa, shear modulus 39.9 GPa, Young's modulus 99.9 GPa, Poisson's ratio 0.25."]}, "run_times": {"this_calculation": ["Our DFT code, RPBE relaxation in a fixed cell for the elastic constants, 7 runs (64 atoms, 24 k-points): from 44 s (5 steps) to 2.4 min (8 steps) on 16 vCPUs, summing to 12 min."]}}